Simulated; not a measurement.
{"formula": "Al2O3", "space_group": "R-3c", "property": "relaxed structure and ground state", "method": {"name": "PBE+D3", "program": "dft", "in_general": "The crystal is relaxed with density functional theory in a plane-wave PAW code, using PBE+D3, with spin. That is PBE, a GGA functional, with the D3(BJ) correction for dispersion forces. DFT starts from a learned potential's guess (PET-MAD or PET-OMat) where that lies near the starting structure, and from the starting structure too where the guess goes far. A few collinear magnetic orders are tried wherever a moment survives, and the relaxation keeps the starting symmetry unless such an order lowers it. All this is at 0 K, for perfectly ordered crystals, without zero-point energy, spin–orbit coupling or a Hubbard U."}, "structure": {"cell": {"a": 4.78, "c": 13.038}, "sites": [["Al", "12c", 0, 0, 0.1479], ["O", "18e", 0.3064, 0, 0.25]], "relaxed_in": "PBE+D3", "starting_structure": "a measured one from the Crystallography Open Database", "before_relaxation": {"space_group": "R-3c", "cell": {"a": 4.758, "c": 12.99}, "sites": [["Al", "12c", 0, 0, 0.1477], ["O", "18e", 0.3062, 0, 0.25]]}}, "values": {"volume_Å3_per_atom": 8.6, "density_g_per_cm3": 3.94, "formation_energy_eV_per_atom": -3.07, "band_gap_eV": 6.08, "least_direct_gap_eV": 6.08, "magnetic_order": "none"}, "measured": ["Measured at 298 K: a = 4.758 Å and c = 12.990 Å (Schreyer et al., Journal of Applied Crystallography, 2014; COD 2300448). The relaxed volume is 1.3% larger. In the measured cell, the relaxed fractional coordinates put every atom within 0.01 Å of its measured place."], "notes_on_the_results": {"notes": ["Relaxed Al₂O₃: space group R-3c, 10 atoms in the primitive cell, 8.60 Å³ per atom, 3.94 g/cm³", "Neighbours: Al has 6 O (3 at 1.86 and 3 at 1.98 Å) [AlO₆ octahedron, angles 80 to 101°]. O has 4 Al (2 at 1.86 and 2 at 1.98 Å). The shortest Al–Al distance is 2.66 Å.", "Formation energy: −3.070 eV per atom, from fcc Al (space group Fm-3m) and O₂ molecules.", "Magnetism: no moments survive from a start with parallel spins.", "Band gap (PBE+D3): 6.08 eV, direct, at Γ."]}, "run_times": {"this_calculation": ["PBE+D3 single point, 2 runs (10 atoms): 2 s (448 k-points) and 5 s (100 k-points, spin-polarised) on 4 vCPUs (Intel Xeon).", "PBE+D3 relaxation (10 atoms, 100 k-points, 5 steps): 7 s on 4 vCPUs (Intel Xeon).", "PBE+D3 single point with band energies, 2 runs (10 atoms, 100 k-points): 1 s (bands at 3 k-points) and 3 s (bands at 101 k-points) on 4 vCPUs.", "s-dftd3, D3 dispersion energies at several volumes (10 atoms): 1 s on 4 vCPUs (AMD EPYC).", "Together these used 76 vCPU-seconds."]}}